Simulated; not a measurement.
{"formula": "Pb2MnCl6", "space_group": "P4_2/mnm", "property": "effective masses", "method": {"name": "r²SCAN+U+rVV10 without spin–orbit coupling or phonons, as the bare bands' conductivity masses, averaged over each edge's carriers at 300 K", "program": "The DFT code and BoltzTraP2 26.3.1", "known_error": "We have no test on magnets, whose masses depend strongly on the functional and the U."}, "notes": ["A carrier's mass is the harmonic mean over directions.", "The distance to the next band is the least at one k-point, among the states within 0.1 eV of the edge.", "The masses are averaged over magnetic domains.", "Spin–orbit coupling on its heavy atoms can change the masses markedly.", "The moments are held in their order, which a real crystal may have lost at 300 K. Another order, even of nearly the same energy, can halve or double a heavy mass.", "These masses can depend strongly on the U, and with the same U two codes differed by a quarter in one of our tests. Real carriers in such a crystal may hop as small polarons, which are left out.", "The remaining notes are on the crystal's structure and ground state.", "In our tests on five chlorides and bromides, the gap in r²SCAN with a U was up to 1.5 eV too narrow.", "With spin–orbit coupling a gap in r²SCAN+U+rVV10 is usually too narrow, so it needn't be nearer the real one than the gap without.", "r²SCAN+U+rVV10 can choose the wrong magnetic order, or give one to a crystal that really has none."], "caution": "The crystal's structure or ground state is in some doubt; see the notes after the results.", "structure": {"cell": {"a": 6.467, "c": 12.533}, "sites": [["Pb", "4e", 0, 0, 0.3342], ["Mn", "2a", 0, 0, 0], ["Cl", "4f", 0.2799, 0.2799, 0], ["Cl", "8j", 0.3125, 0.3125, 0.3506]], "relaxed_in": "r²SCAN+U+rVV10 (U = 1.7 eV on Mn)", "starting_structure": "a calculated one from the Alexandria database"}, "values": {"electron_mass_mₑ": 1.6, "electron_masses_by_direction_mₑ": {"in the ab plane": 2.6, "along c": 0.94}, "electron_density_of_states_mass_mₑ": 2.9, "effective_density_of_conduction_states_at_300_K_per_cm3": 1.3e+20, "distance_to_the_next_conduction_band_of_its_spin_eV": 0.02, "hole_mass_mₑ": 2.9, "hole_masses_by_direction_mₑ": {"in the ab plane": 3.0, "along c": 2.8}, "hole_density_of_states_mass_mₑ": 3.4, "effective_density_of_valence_states_at_300_K_per_cm3": 1.6e+20, "distance_to_the_next_valence_band_of_its_spin_eV": 0.0}, "ground_state": {"method": "r²SCAN+U+rVV10", "program": "dft", "energy_above_hull_meV_per_atom": 70, "magnetic_order": "antiferromagnetic"}, "notes_on_the_results": {"notes": ["The magnetic cell is twice as large as the crystal's primitive cell. That folds the bands, so the next band can be the same one, brought from another wavevector.", "The remaining notes are on the crystal's structure and ground state.", "The ground state's band edges weren't searched for again with spin–orbit coupling, so its gap with that may be too wide."]}, "run_times": {"this_property": ["r²SCAN+U+rVV10 single point with band energies, 10 runs (36 atoms, 32 k-points, spin-polarised): from 36 s (bands at 1 k-point) to 16 min (bands at 160 k-points) on 16 vCPUs, summing to 59 min.", "BoltzTraP2, band interpolation and Boltzmann transport (36 atoms, 28 bands, 371 irreducible k-points): 9 s on 4 vCPUs (AMD EPYC).", "Together these used 16 vCPU-hours."]}}